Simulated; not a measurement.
{"formula": "La6Co2Pt", "space_group": "P-31m", "property": "optical response and colour of a metal", "method": {"name": "r²SCAN+rVV10", "program": "dft", "known_error": "In our tests on 21 metals, its reflectance near 633 nm missed the measured one by 4 percentage points in the median, but by 19 to 28 in copper, TiN and AuAl₂, and in an earlier test by 38 in VN."}, "notes": ["The spectrum is that of independent particles, without local fields or spin–orbit coupling. The free electrons' damping isn't calculated, but taken as 0.1 eV. The transitions between bands are smeared by 0.1 eV, and their lifetimes, which would smooth peaks and dips, are left out.", "A reflectance is a flat surface's at normal incidence, and the colour is that of its mirror reflection in daylight. They and ε are means over polarisations. The film is free-standing and has that mean ε, and the sunlight is AM1.5G. The sphere is far smaller than the wavelength, and a value for a range is a mean over photon energy. The dip is the lowest clear local minimum from 390 to 750 nm, and its place is only rough.", "Local fields would change ε most for light polarised perpendicular to its layers. r²SCAN+rVV10 misplaces the f levels of La, so the transitions from or to them are unreliable.", "The lowest plasmon is taken as the first energy at which ε₁ rises through zero with an ε₂ under 2, or under 5 if that zero is sharp. The strongest peak of energy loss can lie far higher. Over 8 eV ε₁ often grazes zero, so the plasmon can be many eV wide, and another zero could have counted. Its energy hasn't been tested against measurement.", "The remaining notes are on the crystal's structure and ground state.", "r²SCAN puts the magnetic metals Cr, Fe and Co too low in energy beside many of their compounds, so one that has been made can seem unstable, most of all where that element is among its competing phases."], "values": {"unscreened_plasma_energy_of_free_electrons_eV": 3.14, "least_unscreened_plasma_energy_over_polarisations_eV": 3.07, "polarisation_of_plasmon_and_onset": "none, as they are those of the mean ε", "lowest_plasmon_eV": 10.59, "interband_onset_eV": null, "reflectance_percent": {"450 nm": 55, "550 nm": 53, "633 nm": 54, "650 nm": 55}, "permittivity_at_633_nm": {"ε1": -3.4, "ε2": 15}, "dip_in_reflectance": {"wavelength_nm": 580, "reflectance_percent": 51}, "interband_ε2": {"0.5 eV": 62, "0.75 eV": 43, "1 eV": 39, "1.25 eV": 34, "1.5 eV": 24, "2 eV": 14, "3 eV": 11, "5 eV": 4.8}, "plasmonic_quality_−ε1/ε2_at_633_nm": 0.23, "colour_CIELAB": {"L*": 78, "a*": 0, "b*": -2, "C*": 2}, "sunlight_absorbed_by_an_opaque_piece_percent": 40, "daylight_through_a_10_nm_film_percent": 28, "width_of_hyperbolic_range_eV": 0.0, "absorption_of_a_small_sphere_in_water_um2_per_um3": {"400 to 700 nm": 19, "700 to 1350 nm": 5.4}, "mean_interband_ε2_from_800_to_2500_nm": 39}, "structure": {"cell": {"a": 7.087, "c": 6.658}, "sites": [["La", "6k", 0.3513, 0, 0.226], ["Co", "2c", "1/3", "2/3", 0], ["Pt", "1a", 0, 0, 0]], "relaxed_in": "r²SCAN+rVV10", "starting_structure": "a calculated one from the Alexandria database"}, "ground_state": {"method": "r²SCAN+rVV10", "program": "dft", "energy_above_hull_meV_per_atom": 133, "magnetic_order": "none"}, "notes_on_the_results": {"notes": ["The free electrons' plasma energy is 3.14 eV (3.1 across c and 3.3 along c). With the transitions between bands, the lowest plasmon lies at 10.59 eV, where the mean ε₁ rises through zero and ε₂, with the free electrons' part, is 0.62.", "Up to 8 eV, the mean ε₂ of the transitions between bands has local peaks of 8.1 at 4.2 eV and 4.4 at 6.4 eV. It is already over 1 at 0.3 eV, the lowest energy that is looked at, so no onset is given. A clear window, in which it stays under 1 just above the plasmon, is looked for only where the plasmon lies under 5 eV.", "At 633 nm, by axis, ε is −5.4 + 15i across c and 0.59 + 14i along c. Depending on the polarisation, it reflects 57% across c and 47% along c, a contrast of 11 points by the unrounded values.", "Between 0.5 and 5 eV, a small sphere of it in water absorbs with its most prominent peak at 3.72 eV, where its cross-section for each volume is 59 μm² per μm³ and ε is −2.1 + 6.0i. By 5 eV that cross-section has risen further, to 112. The sphere's plasmon needs ε₁ near −3.5 and a small ε₂.", "From 1.91 eV to 2.50 eV, ε₁ is negative for one polarisation and positive for another, and that is the widest of several such stretches. But to count as hyperbolic it has to be larger in size than ε₂ in both, and no such range is 0.05 eV wide. Within that stretch it comes nearest at 2.16 eV, where ε is −3.3 + 16i across c and 2.9 + 14i along c."]}, "run_times": {"this_property": ["r²SCAN+rVV10 single point with independent-particle optics (9 atoms, 252 k-points, 226 bands, k·p interpolation between the k-points): 4.8 min on 4 vCPUs (Intel Xeon)."]}}